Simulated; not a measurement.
{"formula": "YAg(CO3)2", "space_group": "C2/c", "property": "surface energy and band edges", "of": {"face": "(1 1 -1)", "termination": "O, with CO at 1.04 Å, O at 2.23 Å, Ag at 2.51 Å, O at 2.93 Å and YCO2 at 3.38 Å beneath it as cut"}, "method": {"name": "r²SCAN on a slab, with HSE06 for the band edges that are marked so", "program": "dft", "known_error": "In our tests on ten faces, ionisation energies were on average 0.4 eV off in HSE06 and 0.8 in r²SCAN, and up to 1.1 and 1.7 too low (MgO), and seven faces' affinities 0.3 and 0.4 eV off on average, and up to 0.9 and 1.2; the surface energy is untested."}, "notes": ["The band edges are the crystal's own, and leave out the face's states in the gap.", "The cut isn't flat, but goes round some atoms.", "The cut breaks 8.6 Y–O (2.24 to 2.35 Å) bonds per nm², besides 12.9 Ag–O (2.81 to 2.98 Å) contacts, for the two new faces together.", "The slab is bare and stoichiometric. A learned potential (PET-OMat) chose its cut and starting positions, from which r²SCAN relaxed it, with its middle held. A reconstruction may have been missed.", "The remaining notes are on the crystal's structure and ground state.", "r²SCAN puts Cu's and Ag's filled d levels too high, so such a compound's gap is typically 0.8 to 1.5 eV too narrow, and can close."], "caution": "Some of these results are doubtful; see the notes after them.", "values": {"surface_energy_J_per_m2": 0.83, "ionisation_energy_eV": 8.26, "electron_affinity_eV": 4.63, "ionisation_energy_hse06_eV": 9.21, "electron_affinity_hse06_eV": 4.26, "gap_at_face_eV": 2.67, "filled_surface_states_above_valence_top_eV": 0.96, "tensile_surface_stress_averaged_over_directions_N_per_m": 0.7, "outer_atoms_move_out_from_slab_middle_A": {"O": -0.79}}, "structure": {"cell": {"a": 9.583, "b": 8.234, "c": 7.195, "beta": 119.97}, "sites": [["Ag", "4e", 0, 0.0704, 0.25], ["Y", "4e", 0, 0.5873, 0.25], ["C", "8f", 0.239, 0.3642, 0.2792], ["O", "8f", 0.0932, 0.3753, 0.1169], ["O", "8f", 0.1537, 0.2151, 0.7327], ["O", "8f", 0.2364, 0.0565, 0.5526]], "relaxed_in": "r²SCAN", "starting_structure": "a calculated one from the Alexandria database", "slab": {"atoms": 60, "thickness_A": 15.9, "surface_cell": {"a": 6.32, "b": 7.56, "gamma": 103.6}}}, "ground_state": {"method": "r²SCAN", "program": "dft", "energy_above_hull_meV_per_atom": 9, "magnetic_order": "none"}, "notes_on_the_results": {"notes": ["Relaxing moves O atoms by up to 1.1 Å, so the values are of a face that has rearranged, and may no longer end as it was cut.", "Another cut of this face gives 0.74 J/m²."]}, "run_times": {"this_property": ["The learned potential PET-OMat, first guess at the structure, which DFT may not use (20 atoms): 15 s on 4 vCPUs (AMD EPYC).", "The learned potential PET-OMat, screening and relaxations of candidate slabs, 3 runs (at most 128 atoms): from 2.6 min (1 face) to 20 min (12 faces) on 16 vCPUs (AMD EPYC), summing to 27 min.", "r²SCAN relaxation in a fixed cell, 8 runs (cell with vacuum): from 20 s (40 atoms, 9 k-points, 7 steps) to 1.8 min (120 atoms, 6 k-points, 9 steps) on 16 vCPUs (AMD EPYC), summing to 5.9 min.", "r²SCAN single point, 9 runs (cell with vacuum): from 12 s (80 atoms, 2 k-points) to 76 s (120 atoms, 8 k-points) on 16 vCPUs (AMD EPYC), summing to 4.0 min.", "r²SCAN single point, 6 runs: from 12 s (20 atoms, 4×4×4 k-mesh) to 25 s (40 atoms, 4 k-points, cell with vacuum) on 4 vCPUs (AMD EPYC), summing to 2.0 min.", "r²SCAN single point with band energies, 4 runs (cell with vacuum): from 38 s (60 atoms, 12 k-points, bands at 20 k-points) to 2.3 min (120 atoms, 8 k-points, bands at 17 k-points) on 16 vCPUs (AMD EPYC), summing to 4.3 min.", "r²SCAN single point with band energies, 2 runs (20 atoms, bands at 1 k-point): 7 s (3×3×3 k-mesh) and 9 s (32 k-points) on 4 vCPUs (AMD EPYC).", "HSE06 single point with band energies (20 atoms, 3×3×3 k-mesh, bands at 2 k-points): 23 s on 16 vCPUs (AMD EPYC).", "HSE06 single point, 4 runs (cell with vacuum): from 33 s (40 atoms, 4 k-points) to 56 s (80 atoms, 2 k-points) on 16 vCPUs (AMD EPYC), summing to 2.7 min.", "Together these used 12 vCPU-hours.", "These runs were for 4 cuts of its faces together."]}}